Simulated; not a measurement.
{"formula": "ZrS3", "space_group": "Cmcm", "property": "surface energy and band edges", "of": {"face": "(1 7 0)", "termination": "S, with S at 0.94 Å, S at 1.50 Å, Zr at 1.87 Å, S at 2.32 Å and Zr at 3.17 Å beneath it as cut"}, "method": {"name": "r²SCAN+rVV10 on a slab, with HSE06 for the band edges that are marked so", "program": "dft", "known_error": "In our tests on ten faces, ionisation energies were on average 0.4 eV off in HSE06 and 0.8 in r²SCAN, and up to 1.1 and 1.7 too low (MgO), and seven faces' affinities 0.3 and 0.4 eV off on average, and up to 0.9 and 1.2; the surface energy is untested."}, "notes": ["Layers, chains or molecules can stay where the learned potential left them, with forces under the limit, so the outer atoms' moves are unsure.", "The cut isn't flat, but goes round some atoms.", "The cut breaks 2.7 Zr–S (2.72 Å) bonds per nm², for the two new faces together.", "The slab is bare and stoichiometric. A learned potential (PET-OMat) chose its cut and starting positions, from which r²SCAN+rVV10 relaxed it, with its middle held. A reconstruction may have been missed.", "The remaining notes are on the crystal's structure and ground state.", "The gap in r²SCAN+rVV10 is typically 20 to 30% too narrow, by our tests."], "caution": "The crystal's structure or ground state is in some doubt; see the notes after the results.", "structure": {"cell": {"a": 5.144, "b": 18.237, "c": 3.637}, "sites": [["Zr", "4c", 0, 0.1742, 0.25], ["S", "4c", 0, 0.7233, 0.25], ["S", "8g", 0.2015, 0.9118, 0.25]], "relaxed_in": "r²SCAN+rVV10", "starting_structure": "a calculated one from the Alexandria database", "slab": {"atoms": 64, "thickness_A": 18.6, "surface_cell": {"a": 3.64, "b": 20.18, "gamma": 90.0}}}, "values": {"surface_energy_J_per_m2": 0.29, "ionisation_energy_eV": 6.07, "electron_affinity_eV": 4.81, "ionisation_energy_hse06_eV": 6.41, "electron_affinity_hse06_eV": 4.59, "gap_at_face_eV": 1.26, "tensile_surface_stress_averaged_over_directions_N_per_m": 0.2, "outer_atoms_move_out_from_slab_middle_A": {"S": 0.0}}, "ground_state": {"method": "r²SCAN+rVV10", "program": "dft", "energy_above_hull_meV_per_atom": 7, "magnetic_order": "none"}, "notes_on_the_results": {"notes": ["Another cut of this face gives 0.32 J/m².", "The remaining notes are on the crystal's structure and ground state.", "The crystal lies 7 meV per atom above another structure of this formula, one from the Materials Project in space group P2_1/m."]}, "run_times": {"this_property": ["The learned potential PET-OMat, first guess at the structure, which DFT may not use (8 atoms): 8 s on 4 vCPUs (Intel Xeon).", "The learned potential PET-OMat, screening and relaxations of candidate slabs, 3 runs (at most 128 atoms): from 41 s (1 face) to 2.5 min (13 faces) on 16 vCPUs, summing to 4.9 min.", "r²SCAN+rVV10 relaxation in a fixed cell, 10 runs (cell with vacuum): from 7 s (16 atoms, 20 k-points, 4 steps) to 51 s (64 atoms, 5 k-points, 6 steps) on 16 vCPUs, summing to 3.8 min.", "r²SCAN+rVV10 single point, 8 runs: from 5 s (8 atoms, 66 k-points) to 34 s (24 atoms, 8 k-points, cell with vacuum) on 4 vCPUs (Intel Xeon), summing to 2.1 min.", "r²SCAN+rVV10 single point, 10 runs (cell with vacuum): from 6 s (24 atoms, 12 k-points) to 44 s (64 atoms, 6 k-points) on 16 vCPUs, summing to 2.8 min.", "r²SCAN+rVV10 single point with band energies, 5 runs (cell with vacuum): from 16 s (24 atoms, 24 k-points, bands at 33 k-points) to 58 s (64 atoms, 6 k-points, bands at 15 k-points) on 16 vCPUs (Intel Xeon), summing to 3.5 min.", "r²SCAN+rVV10 single point with band energies, 2 runs (8 atoms, bands at 1 k-point): 5 s (48 k-points) and 6 s (96 k-points) on 4 vCPUs (Intel Xeon).", "HSE06 single point with band energies (8 atoms, 96 k-points, bands at 1 k-point): 18 s on 16 vCPUs (AMD EPYC).", "HSE06 single point, 5 runs (cell with vacuum): from 25 s (16 atoms, 12 k-points) to 1.7 min (40 atoms, 4 k-points) on 16 vCPUs, summing to 4.7 min.", "Together these used 5.5 vCPU-hours.", "These runs were for 5 cuts of its faces together."]}}